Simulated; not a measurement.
{"title": "The residual resistivity of CuAl2 (θ phase) with O between the sites, 11.9 for each 100 of all its sites", "composition, at.%": {"Cu": 29.8, "Al": 59.6, "O": 10.6}, "the perfect crystal": "CuAl2 (θ phase), I4/mcm (140)", "series": ["The residual resistivity of CuAl2 (θ phase) with O between the sites", "The residual resistivity of CuAl2 (θ phase) with defects, about 12 for each 100 of all the crystal's sites", "The residual resistivity of conductors with O between the sites, about 12 for each 100 of all the crystal's sites"], "method": "The Kubo–Greenwood formula, summed by our own script on the levels and velocities of plane-wave PAW DFT in VASP 6.6.1, in r²SCAN, PBEsol and LDA, all on structures that PBEsol relaxed at 520 eV on 2×2×2 k-points. Each method has one self-consistent run on each cell, on 8 other inequivalent k-points, at 400 eV, with a Gaussian smearing of 0.1 eV and the PBE PAW datasets O, Al and Cu. The runs have no spin, and no moments were tried. A periodic cell conducts perfectly by itself, so each one's conductivity, as a mean over directions, was summed with an added scattering rate η of 0.1 to 0.5 eV (a Lorentzian's half width), and fitted to 1/(ρ + aη) + cη. The result is the cells' mean ρ, and the extrapolation is our own. The atoms are at rest, so it leaves out phonons, as well as grain boundaries, surfaces, spin–orbit coupling and localisation beyond the cell.", "structures found by": "Three supercells of different shapes each had 70 Cu and 140 Al sites. In each, 25 O atoms were put at random, but at least 2.45 Å apart, on images of one place. That place is the lowest that the learned potential PET-MAD found for a lone one, by relaxing it from 8 holes and points between neighbours. Each cell was shaken and relaxed on PET-MAD, and PBEsol then relaxed its atoms and its cell. The disorder is frozen in, and wasn't annealed. We didn't calculate whether the crystal would hold so much, or would hold it in this form, so a real film may instead have other defects, clusters or a second phase.", "our tests": "We compared about 680 of our results with about 3 defects for each 100 sites, in PBEsol, with the dilute limit by another method and program, which they needn't match exactly. In hosts with ample carriers, about 530 defects with no spin gave a median of 0.99 times that limit, with four fifths between 0.78 and 1.22 times, and all between 0.3 and 2.5. Another 70 weak scatterers, whose limit is under 5 µΩ·cm, gave 0.8 to 2.3 times, and 34 that were run with spin 0.2 to 1.9. In semimetals and other hosts with few carriers, 46 gave 0.1 to 3.3 times. That leaves out the cases that we call unresolved and ten whose guests lay in another place, and no larger amount was compared. The functionals share these errors, so their spread is no bound on them.", "lab check": "This method narrowly passed its lab check on crystals. r²SCAN (or PBEsol, for three with moments) was off by a factor of 1.32 on average, where our limit for passing is 1.35, against the measured residual resistivities of 21 crystals with 2 to 26% of vacancies or solutes. It gave 0.6 to 1.3 times the measured value, but 3.5 times for one nitride whose perfect crystal is unstable. It put in the right order all ten pairs that differ only in amount, and whose measured values differ by over 20%. None had interstitials or exchanged atoms, and none was of NiAl, TiN, Ru, Mo, Rh or Ir.", "doubts": ["Some of these results are doubtful; see the notes after them."], "results": {"r²SCAN": {"the residual resistivity, in µΩ·cm": 60.7, "the same from each cell alone, µΩ·cm": [47.7, 62.3, 72.1], "the same from η of 0.2 to 0.6 eV, µΩ·cm": 63.4, "the same for the perfect crystal, which should give zero, µΩ·cm": 0.8, "states at the Fermi level, per eV and atom": 0.27, "the perfect crystal's states there": 0.29}, "PBEsol": {"the residual resistivity, in µΩ·cm": 59.0, "the same from each cell alone, µΩ·cm": [49.4, 60.7, 66.8], "the same from η of 0.2 to 0.6 eV, µΩ·cm": 61.7, "the same for the perfect crystal, which should give zero, µΩ·cm": 0.7, "states at the Fermi level, per eV and atom": 0.29, "the perfect crystal's states there": 0.31}, "LDA": {"the residual resistivity, in µΩ·cm": 58.5, "the same from each cell alone, µΩ·cm": [49.3, 60.6, 65.6], "the same from η of 0.2 to 0.6 eV, µΩ·cm": 61.3, "the same for the perfect crystal, which should give zero, µΩ·cm": 0.7, "states at the Fermi level, per eV and atom": 0.29, "the perfect crystal's states there": 0.31}}, "the methods' range, as % of their mean": 4, "the resistivity over the number of defects for each 100 of all the sites, µΩ·cm": {"r²SCAN": 5.1, "PBEsol": 5.0, "LDA": 4.9}, "each element's rough share of the states at the Fermi level within the atoms' spheres, in r²SCAN, %": {"Cu": 56, "Al": 38, "O": 6}, "the relaxed cells, in PBEsol": {"density, g/cm³": 4.51, "the perfect crystal's density, g/cm³": 4.5, "swelling over the perfect crystal with as many sites, % by volume (unsure by 0.5 points or more)": 4.6, "a guest's mean number of host atoms within 1.25 times its distance from the second nearest": {"Al": 4.0}, "the largest principal strain of any cell against the perfect crystal, at equal volumes, % (unsure by up to 2 points)": 3.6, "rms move of the atoms from their sites, Å": 0.1, "shortest and typical distance from an atom of the first element to the nearest of the second, Å": {"O–O": [4.38, 4.45], "O–Cu": [3.07, 3.11], "O–Al": [1.87, 1.89], "Cu–Cu": [2.34, 2.36], "Cu–Al": [2.47, 2.52], "Al–Al": [2.61, 2.74]}}, "the first cell": {"vectors, Å": [[-12.412, -6.187, 4.749], [-6.214, 12.419, -4.712], [-3.059, -9.285, -11.769]], "atoms, Å": [["O", -6.16, -3.0, -5.82], ["O", -15.49, 0.05, -12.97], ["O", -12.38, -3.05, -10.58], ["O", -12.45, -9.28, -5.84], ["O", -6.2, 3.12, -3.54], ["O", -3.13, -0.06, -1.19], ["O", -15.5, 0.11, -8.19], ["O", -9.33, 0.02, -3.52], ["O", -12.39, 3.13, -1.19], ["O", -9.2, -6.18, -10.56], ["O", -12.34, 3.11, -10.58], ["O", -12.34, -9.21, -1.11], ["O", -18.6, -3.05, -10.6], ["O", -9.3, -6.14, -5.81], ["O", -6.27, 9.31, -3.55], ["O", -12.42, -3.17, 1.25], ["O", -9.24, 0.01, -8.28], ["O", -3.11, -6.17, -8.25], ["O", -15.45, -6.16, -8.18], ["O", -15.53, -0.01, -1.18], ["O", -18.57, -3.08, -5.81], ["O", -12.44, -3.13, -3.55], ["O", -9.29, 6.25, -8.2], ["O", -9.32, -0.04, 1.2], ["O", -6.2, -3.08, -12.9], ["Al", -17.59, -2.04, -9.31], ["Al", -16.54, -7.2, -7.01], ["Al", -16.49, -5.17, -9.45], ["Al", -17.54, -4.09, -7.07], ["Al", -14.43, 1.07, -11.76], ["Al", -13.4, -4.1, -9.37], ["Al", -13.44, -2.0, -11.76], ["Al", -14.47, -0.98, -9.39], ["Al", -5.25, -8.34, -9.42], ["Al", -10.22, -0.92, -11.76], ["Al", -10.4, 1.12, -14.15], ["Al", -11.26, 2.02, -11.74], ["Al", -14.4, -5.04, -7.05], ["Al", -13.49, -10.32, -4.67], ["Al", -13.41, -8.21, -7.08], ["Al", -14.58, -7.1, -4.72], ["Al", -11.28, -2.0, -9.42], ["Al", -10.31, -7.2, -7.04], ["Al", -10.26, -5.17, -9.32], ["Al", -11.48, -3.94, -7.05], ["Al", -8.36, 0.96, -11.76], ["Al", -7.06, -3.98, -9.38], ["Al", -7.26, -1.97, -11.79], ["Al", -8.15, -1.06, -9.4], ["Al", -8.25, -5.13, -7.07], ["Al", -13.44, 2.1, -9.38], ["Al", -7.21, -8.24, -7.02], ["Al", -8.22, -7.22, -4.68], ["Al", -5.21, -2.09, -9.38], ["Al", -10.33, 5.17, -11.77], ["Al", -4.16, -5.07, -9.4], ["Al", -5.15, -4.08, -7.06], ["Al", -11.37, -8.26, -4.65], ["Al", -16.5, -0.96, -6.99], ["Al", -16.54, 1.06, -9.47], ["Al", -17.54, 2.15, -7.03], ["Al", -14.39, 1.14, -7.0], ["Al", -13.56, -4.22, -4.62], ["Al", -13.34, -2.06, -7.02], ["Al", -14.56, -0.88, -4.69], ["Al", -11.32, 4.19, -9.39], ["Al", -10.35, -0.98, -7.03], ["Al", -10.33, 1.09, -9.37], ["Al", -11.46, 2.22, -7.09], ["Al", -2.05, -5.16, -7.0], ["Al", -7.22, 2.04, -9.42], ["Al", -19.58, -2.06, -7.1], ["Al", -8.23, 5.21, -9.42], ["Al", -11.42, -2.02, -4.7], ["Al", -10.19, -7.08, -2.34], ["Al", -10.41, -5.08, -4.72], ["Al", -11.32, -4.11, -2.29], ["Al", -8.22, 1.1, -7.06], ["Al", -7.21, -4.1, -4.67], ["Al", -7.22, -2.01, -7.04], ["Al", -8.24, -0.99, -4.68], ["Al", -17.51, -1.96, -4.69], ["Al", -4.03, -0.92, -7.12], ["Al", -16.45, -5.21, -4.68], ["Al", -5.23, 2.15, -7.05], ["Al", -5.0, -1.91, -4.77], ["Al", -10.37, 5.16, -7.02], ["Al", -4.1, -5.12, -4.7], ["Al", -5.25, -4.07, -2.35], ["Al", -14.57, -5.26, -2.32], ["Al", -19.58, 2.15, -4.63], ["Al", -13.46, -8.18, -2.31], ["Al", -2.12, -0.92, -4.69], ["Al", -17.42, 4.26, -4.71], ["Al", -16.61, -1.08, -2.31], ["Al", -16.41, 1.02, -4.66], ["Al", -17.67, 2.2, -2.33], ["Al", -8.29, -5.21, -2.32], ["Al", -13.35, 2.21, -4.65], ["Al", -13.35, 4.12, -7.05], ["Al", -14.48, 5.23, -4.72], ["Al", -14.5, 1.07, -2.36], ["Al", -13.49, -4.2, 0.03], ["Al", -13.44, -2.08, -2.31], ["Al", -14.51, -1.01, 0.09], ["Al", -11.45, 4.11, -4.66], ["Al", -10.32, -1.06, -2.32], ["Al", -10.36, 1.09, -4.75], ["Al", -11.38, 2.09, -2.39], ["Al", -8.2, 7.31, -7.06], ["Al", -7.3, 2.09, -4.69], ["Al", -7.13, 4.04, -7.03], ["Al", -8.39, 5.27, -4.73], ["Al", -11.38, -2.14, 0.0], ["Al", -16.47, 5.26, -2.31], ["Al", -10.18, -5.29, 0.02], ["Al", -11.28, -4.26, 2.32], ["Al", -8.28, 1.05, -2.32], ["Al", -7.19, -4.13, 0.04], ["Al", -7.13, -2.2, -2.37], ["Al", -8.28, -1.08, -0.05], ["Al", -5.17, 4.15, -4.73], ["Al", -4.26, -1.18, -2.27], ["Al", -4.03, 0.95, -4.7], ["Al", -5.19, 2.04, -2.34], ["Al", -2.03, 1.01, -2.33], ["Al", -7.38, 8.17, -4.63], ["Al", -7.13, 10.23, -7.08], ["Al", -2.05, -1.12, -0.04], ["Al", -14.56, 7.15, -2.33], ["Al", -13.44, 2.09, 0.03], ["Al", -13.52, 4.2, -2.35], ["Al", -17.55, -4.09, -11.76], ["Al", -5.32, -2.22, 0.05], ["Al", -10.26, 5.28, -2.33], ["Al", -10.31, 7.16, -4.72], ["Al", -11.35, 8.22, -2.36], ["Al", -14.42, -5.11, -11.74], ["Al", -13.42, -10.35, -9.36], ["Al", -10.28, 0.99, -0.07], ["Al", -14.48, -7.19, -9.48], ["Al", -8.39, 7.16, -2.29], ["Al", -7.21, 2.06, 0.03], ["Al", -7.3, 4.2, -2.37], ["Al", -11.3, -4.13, -11.71], ["Al", -17.61, 4.17, 0.01], ["Al", -4.15, 5.17, -2.38], ["Al", -16.57, 1.05, 0.04], ["Al", -8.28, -0.99, -14.11], ["Al", -11.35, -8.27, -9.38], ["Al", -16.54, -0.98, -11.73], ["Al", -10.31, -11.35, -9.45], ["Al", -11.4, -10.24, -7.12], ["Al", -8.18, -5.1, -11.72], ["Al", -7.1, -10.22, -9.41], ["Al", -4.13, 1.01, 0.04], ["Al", -8.2, -7.25, -9.35], ["Al", -17.55, -8.25, -9.39], ["Al", -4.03, -7.14, -11.75], ["Al", -13.44, -2.09, 2.42], ["Al", -5.1, -4.17, -11.78], ["Al", -14.58, -11.46, -7.02], ["Al", -19.65, -4.06, -9.34], ["Al", -19.7, -1.96, -11.73], ["Al", -20.68, -0.98, -9.4], ["Cu", -18.66, -6.07, -8.22], ["Cu", -6.17, -0.03, -10.61], ["Cu", -15.5, -3.06, -10.55], ["Cu", -15.49, -3.04, -8.22], ["Cu", -12.32, 0.03, -12.93], ["Cu", -12.39, 0.03, -10.57], ["Cu", -15.57, -9.24, -5.87], ["Cu", -15.46, -9.2, -3.5], ["Cu", -12.28, -6.18, -8.23], ["Cu", -12.46, -6.1, -5.88], ["Cu", -9.18, -3.01, -10.57], ["Cu", -9.27, -3.15, -8.21], ["Cu", -9.3, -9.36, -5.88], ["Cu", -15.52, 3.24, -8.24], ["Cu", -6.26, -6.17, -8.22], ["Cu", -6.09, -6.16, -5.88], ["Cu", -18.61, 0.1, -8.21], ["Cu", -18.59, 0.06, -5.86], ["Cu", -15.41, -3.02, -5.86], ["Cu", -15.59, -3.07, -3.5], ["Cu", -12.38, 0.04, -8.23], ["Cu", -12.39, 0.06, -5.85], ["Cu", -9.24, 3.15, -10.6], ["Cu", -9.26, 3.14, -8.24], ["Cu", -12.36, -6.29, -3.52], ["Cu", -12.38, -6.08, -1.16], ["Cu", -9.36, -2.95, -5.87], ["Cu", -9.25, -3.16, -3.53], ["Cu", -6.11, 0.03, -8.23], ["Cu", -6.23, 0.14, -5.86], ["Cu", -6.23, -6.18, -3.54], ["Cu", -12.39, 6.22, -5.88], ["Cu", -3.04, -3.11, -5.89], ["Cu", -3.06, -3.01, -3.53], ["Cu", -6.11, 6.25, -8.25], ["Cu", -6.29, 6.2, -5.88], ["Cu", -15.41, 3.13, -5.88], ["Cu", -15.52, 3.11, -3.49], ["Cu", -15.5, -3.15, -1.13], ["Cu", -3.1, 3.1, -3.52], ["Cu", -12.49, 0.07, -3.49], ["Cu", -12.33, -0.08, -1.14], ["Cu", -9.3, 3.11, -5.88], ["Cu", -9.39, 3.19, -3.5], ["Cu", -12.4, -6.31, 1.2], ["Cu", -12.35, -6.2, 3.57], ["Cu", -9.29, -3.1, -1.16], ["Cu", -9.24, -3.18, 1.21], ["Cu", -6.14, -0.06, -3.51], ["Cu", -6.3, 0.0, -1.15], ["Cu", -9.33, 9.21, -5.88], ["Cu", -9.43, 9.33, -3.52], ["Cu", -15.59, 3.17, -1.12], ["Cu", -18.53, -6.25, -10.56], ["Cu", -12.4, 6.2, -3.49], ["Cu", -12.42, 6.23, -1.12], ["Cu", -12.49, 0.05, 1.19], ["Cu", -15.4, -9.33, -8.22], ["Cu", -9.21, 3.1, -1.14], ["Cu", -12.42, -6.19, -10.57], ["Cu", -6.19, 6.21, -3.52], ["Cu", -9.36, -3.1, -12.93], ["Cu", -12.45, -12.36, -8.2], ["Cu", -12.38, -12.37, -5.84], ["Cu", -9.2, -9.36, -10.58], ["Cu", -9.26, -9.22, -8.22], ["Cu", -3.16, 3.08, -1.17], ["Cu", -6.08, -6.18, -10.58], ["Cu", -9.38, 3.2, -15.31], ["Cu", -9.29, 3.07, -12.95]]}, "notes_on_the_results": {"doubts": ["A cell changed its shape by 4%, which a film's surroundings might not allow."]}, "run_times": ["relaxations with the learned potential PET-MAD, and not DFT, 5 runs (55 to 235 atoms): 43 to 2,560 s each on 4 vCPUs (AMD EPYC).", "PBEsol relaxation, in VASP, 4 runs (210 to 235 atoms): 1,087 to 5,369 s each on 32 vCPUs (AMD EPYC, Intel Xeon).", "r²SCAN single point with optical matrix elements, in VASP, 6 runs (210 to 235 atoms): 1,583 to 5,516 s each on 32 vCPUs (AMD EPYC).", "PBEsol single point with optical matrix elements, in VASP, 6 runs (210 to 235 atoms): 1,181 to 4,057 s each on 32 vCPUs (AMD EPYC, Intel Xeon).", "LDA single point with optical matrix elements, in VASP, 6 runs (210 to 235 atoms): 894 to 2,712 s each on 32 vCPUs (AMD EPYC, Intel Xeon)."]}